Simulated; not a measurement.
{"formula": "UTeS", "space_group": "Pnma", "property": "plasma frequency and Fermi velocity", "method": {"name": "r²SCAN", "program": "The DFT code and BoltzTraP2 26.3.1", "known_error": "In our tests on 28 metals, its plasma frequencies missed the measured ones by 13% in the median and were mostly too high, most of all in the magnets Fe and FeSn, at 1.7 and 2.6 times the measured."}, "notes": ["BoltzTraP2 interpolated the bands from 2097 irreducible k-points. The sums over the Fermi surface are at 300 K, without spin–orbit coupling. The plasma frequency is Drude's, unscreened. All electrons are taken to have one mean free path λ, which isn't calculated. Correlations that make electrons heavier are left out.", "In reality an actinide's 5f bands are much changed by spin–orbit coupling and by correlation, which are left out, so these figures are only a rough guide wherever those bands reach the Fermi level.", "These are the figures of the magnetic order that is given, and can change much with that order.", "The remaining notes are on the crystal's structure and ground state.", "A partly filled 5f shell has several states in r²SCAN, and a calculation can end in one that is up to 0.1 eV per atom above the lowest, with another gap and another ranking of the magnetic orders. In our tests, r²SCAN's volumes for metals with moments on uranium ran from 4% too small to 7% too large.", "DFT can miss strong correlation in the 5f bands of uranium, so the real states at the Fermi level may be quite different.", "r²SCAN can give a metal moments that are too large, or that the real one lacks, and can choose the wrong order."], "caution": "Some of these results are doubtful; see the notes after them.", "values": {"plasma_frequency_eV": 0.62, "rms_fermi_velocity_1e5_m_per_s": 1.86, "resistivity_times_mean_free_path_1e-16_ohm_m2": 330, "lowest_plasma_frequency_eV": 0.51, "highest_plasma_frequency_eV": 0.75, "resistivity_times_mean_free_path_along_best_axis_1e-16_ohm_m2": 247, "resistivity_times_mean_free_path_along_worst_axis_1e-16_ohm_m2": 523}, "structure": {"cell": {"a": 7.762, "b": 4.313, "c": 8.959}, "sites": [["U", "4c", 0.209, 0.25, 0.1217], ["Te", "4c", 0.4727, 0.25, 0.8377], ["S", "4c", 0.3533, 0.25, 0.4323]], "relaxed_in": "r²SCAN", "starting_structure": "a calculated one from the Materials Project"}, "ground_state": {"method": "r²SCAN", "program": "dft", "energy_above_hull_meV_per_atom": 0, "magnetic_order": "antiferromagnetic"}, "notes_on_the_results": {"notes": ["The plasma frequency is 0.75 eV along b, 0.56 along a and 0.51 along c, with a root mean square of 0.62. On their own k-mesh, these sums have 0.10 states per eV and atom at the Fermi level.", "The resistivity times λ is 247 × 10⁻¹⁶ Ω m² along b, 320 along a and 523 along c, with a harmonic mean of 330.", "In this method it has few carriers, whose number rests on a slight overlap of the bands, so these figures are only rough.", "The remaining notes are on the crystal's structure and ground state.", "The ground state's moments on uranium are the spins alone, without the orbital moments that spin–orbit coupling brings. The real moments on uranium, and their order, may be quite different, and in many such metals they vanish.", "The ground state's bands, in r²SCAN, touch or overlap only slightly, and that functional can close a real gap.", "Spin–orbit coupling takes the ground state's density of states at the Fermi level from 0.14 to 0.29 per eV per atom."]}, "run_times": {"this_property": ["r²SCAN single point with band energies, 13 runs (12 atoms, 320 k-points, spin-polarised): from 2.3 min (bands at 60 k-points) to 5.8 min (bands at 524 k-points) on 16 vCPUs (AMD EPYC), summing to 53 min.", "BoltzTraP2, band interpolation and Boltzmann transport, 5 runs (12 atoms, 16 bands): from 5 s (60 irreducible k-points) to 25 s (2,097 irreducible k-points) on 4 vCPUs, summing to 52 s.", "Together these used 14 vCPU-hours."]}}